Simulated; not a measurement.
{"formula": "CsKFe4S6", "space_group": "Amm2", "property": "refractive index and optical absorption", "method": {"name": "r²SCAN by independent particles, moved to HSE06's gap, without excitons, local fields, phonons or spin–orbit coupling", "program": "dft", "known_error": "We have no test on magnets, and in our tests on 54 other crystals with direct gaps over 1.2 eV, it missed the refractive index measured below the gap by 3% on average."}, "notes": ["In a magnet one shift for all transitions is crude, and those within an ion's own shell, which colour many such crystals, are missing.", "HSE06 can open a false gap in a magnetic chalcogenide, pnictide or intermetallic compound of V, Cr, Fe, Co or Ni that is really a metal, or make a real gap far too wide: in one of our tests three times the measured one.", "The onsets share the error of HSE06's gap. In our tests on 44 magnetic insulators of 3d metals, HSE06 missed the measured gap, mostly an edge of absorption, by 0.7 eV on average, and was usually too wide.", "The remaining notes are on the crystal's structure and ground state.", "r²SCAN can choose the wrong magnetic order, or give one to a crystal that really has none."], "caution": "Some of these results are doubtful; see the notes after them.", "structure": {"cell": {"a": 5.502, "b": 9.296, "c": 11.612}, "sites": [["Cs", "2a", 0, 0, 0], ["K", "2b", 0.5, 0, 0.3483], ["Fe", "8f", 0.2498, 0.1437, 0.6708], ["S", "2a", 0, 0, 0.5594], ["S", "2b", 0.5, 0, 0.7832], ["S", "4d", 0, 0.2222, 0.2749], ["S", "4e", 0.5, 0.2355, 0.0583]], "relaxed_in": "r²SCAN", "starting_structure": "a calculated one from the Materials Project"}, "values": {"refractive_index_at_long_wavelengths": 2.38, "electronic_permittivity": 5.66, "refractive_index_at_589_nm": 2.7, "refractive_index_at_589_nm_by_polarisation": {"along a": 2.93, "along b": 2.84, "along c": 2.3}, "birefringence_at_long_wavelengths": 0.431, "birefringence_at_589_nm": 0.626, "abbe_number": null, "onset_of_direct_absorption_at_1_per_μm_eV": 2.5, "onset_above_band_gap_eV": 0.05, "onset_of_direct_absorption_at_10_per_μm_eV": 2.58, "direct_absorption_at_589_nm_per_μm": 0, "efficiency_of_an_ideal_solar_cell_0.5_μm_thick_by_direct_absorption_percent": 12.4}, "ground_state": {"method": "r²SCAN", "program": "dft", "energy_above_hull_meV_per_atom": 5, "magnetic_order": "antiferromagnetic"}, "notes_on_the_results": {"notes": ["Every transition is moved up by 1.05 eV, which makes the least direct gap 2.48 eV, as in HSE06. The band gap in HSE06 is 2.45 eV, and without phonons nothing is absorbed between the two.", "The transition across r²SCAN's least direct gap is weak: its Kane energy 2|p|²/m is 0.02 eV, as a mean over polarisations (0.01 along a, 0.01 along b and 0.04 along c). That is summed over the 2 transitions within about 0.03 eV of the lowest. The first transition at that point whose mean Kane energy is 1 eV or more lies 1.45 eV higher.", "The polarisations' onsets lie close together: their spread, from where one reaches 1 per μm to where all do, is 0.06 eV.", "Up to 9 eV, the mean ε₂, smoothed by 0.1 eV, has peaks of 6.6 at 3.1 eV, 6.9 at 3.7 eV, 3.4 at 5.3 eV and 3.9 at 8.1 eV.", "The mean index rises by 0.7366 from 656 to 486 nm, for an Abbe number of 2.3, which doesn't count, since the crystal absorbs at or near those wavelengths.", "Sunlight (AM1.5G) offers 6.8 mA/cm² above the band gap of 2.45 eV, of which a film 500 nm thick on a mirror, with no reflection at its front, absorbs 6.3. With only the radiative loss of a perfect absorber with that gap, a film's efficiency would be 12.4%.", "The order of its spins splits polarisations that the given structure makes alike, so the spread of the onsets is unsure, and the birefringence may owe something to that order.", "The remaining notes are on the crystal's structure and ground state.", "Without a U, the gap in r²SCAN of a compound with moments on an open d shell can be several times too narrow."]}, "run_times": {"this_property": ["HSE06 single point with band energies (24 atoms, 12 k-points, bands at 9 k-points, spin-polarised): 2.9 min on 16 vCPUs (Intel Xeon).", "r²SCAN single point with independent-particle optics (24 atoms, 72 k-points, 266 bands, k·p interpolation between the k-points, spin-polarised): 5.4 min on 16 vCPUs (Intel Xeon).", "r²SCAN single point with independent-particle optics (24 atoms, 72 k-points, 1 k-point for the optics, 76 empty bands, spin-polarised): 91 s on 16 vCPUs (Intel Xeon).", "Together these used 2.6 vCPU-hours."]}}